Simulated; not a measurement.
{"formula": "La2RhPt6B", "space_group": "R-3m", "property": "Bader charges", "method": {"name": "r²SCAN, with Bader's analysis of the density", "program": "our DFT code", "known_error": "In our tests on over 100 crystals, our DFT code's and VASP's mean charges of an element differed by 0.01 e in the median, and by about 0.3 e at most, in perchlorates, where our DFT code's match a calculation with all the electrons."}, "notes": ["A Bader charge is not an oxidation state: in a salt it's usually smaller, and in an alloy it also counts how the atoms share the space.", "Our own script averages the atoms' charges, and gives any maximum of the density on a bond between two like atoms of a non-metal or metalloid to those atoms.", "Electrons between the atoms, as in an electride, count as an atom's unless the density has a maximum there.", "The values leave out spin–orbit coupling."], "values": {"mean_charges_e": {"La": 1.7, "Rh": -0.32, "Pt": -0.57, "B": 0.35}, "mean_basin_volumes_Å3": {"La": 20.3, "Rh": 17.8, "Pt": 20.3, "B": 5.2}}, "structure": {"cell": {"a": 5.634, "c": 20.239}, "sites": [["La", "6c", 0, 0, 0.2899], ["Rh", "3a", 0, 0, 0], ["Pt", "18h", 0.1589, 0.8411, 0.1067], ["B", "3b", 0, 0, 0.5]], "relaxed_in": "r²SCAN", "starting_structure": "a calculated one from the Alexandria database"}, "ground_state": {"method": "r²SCAN", "program": "our DFT code", "energy_above_hull_meV_per_atom": 92, "magnetic_order": "none"}, "run_times": {"this_property": ["Our DFT code, r²SCAN single point with Bader charges (10 atoms, 675 k-points): 74 s on 4 vCPUs (Intel Xeon)."]}}